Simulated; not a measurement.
{"formula": "Cr2VSe4", "space_group": "C2/m", "property": "dielectric response", "method": {"name": "r²SCAN finite displacements for the vibrations and the Born charges, by forces and Berry phases, and HSE06 perturbation theory for the electronic permittivity, at 0 K, in its magnetic order and averaged over that order's domains", "program": "dft", "known_error": "In our tests of this method on magnetic insulators in which HSE06 gave a value, most of them with a U, the electronic permittivity was typically 5% from the measured one (12 crystals, whose mean errors reached 10%), and the static one typically 7% (15, many measured at room temperature, whose mean errors reached 21%)."}, "notes": ["Perturbation theory here doesn't take r²SCAN with spin, so the electronic permittivity is HSE06's, on the same structure.", "The indices and the reflectance, at normal incidence, hold well below the gap and above the vibrations, and the polarisability is by Clausius and Mossotti's relation. A single permittivity is a mean over directions, and the single index and the reflectance follow from the mean electronic permittivity. The principal indices are listed lowest first, and the birefringence is their spread.", "Tensors have x along a and y in the plane of a and b, and a Born tensor is that of the atom at its site's listed position, with a row for each direction of the field. An element's sites are numbered in the structure's order.", "The listed frequencies are harmonic, at Γ and transverse, with each degenerate set given once. Stability away from Γ wasn't calculated.", "The remaining notes are on the crystal's structure and ground state.", "r²SCAN can choose the wrong magnetic order, or give one to a crystal that really has none."], "caution": "Some of these results are doubtful; see the notes after them.", "values": {"static_permittivity": 12.5, "electronic_permittivity": 10.1, "ionic_permittivity": 2.4, "refractive_index": 3.18, "principal_refractive_indices": [3.047, 3.206, 3.29], "birefringence": 0.243, "reflectance_below_the_gap": 0.272, "electronic_polarisability_Å3_per_formula_unit": 24.7, "static_permittivity_tensor": [[11.5, 0, -0.7], [0, 13.8, 0], [-0.7, 0, 12.2]], "electronic_permittivity_tensor": [[9.4, 0, -0.32], [0, 10.8, 0], [-0.32, 0, 10.2]], "born_charges_e": [{"site": "Cr", "mean": 2.41, "tensor": [[2.02, 0, -0.41], [0, 2.77, 0], [-0.5, 0, 2.45]]}, {"site": "V", "mean": 0.65, "tensor": [[1.36, 0, 0.77], [0, 0.43, 0], [0.68, 0, 0.16]]}, {"site": "Se1", "mean": -1.2, "tensor": [[-0.96, 0, -0.01], [0, -1.05, 0], [0.29, 0, -1.6]]}, {"site": "Se2", "mean": -1.53, "tensor": [[-1.74, 0, 0.03], [0, -1.93, 0], [-0.13, 0, -0.93]]}], "infrared_active_frequencies_cm-1": [134, 135, 166, 207, 214, 229, 259, 267, 285], "permittivity_that_each_adds": [0.02, 0.34, 0.21, 0.38, 0.0, 0.16, 0.66, 0.4, 0.22], "other_optical_frequencies_cm-1": [113, 116, 145, 166, 179, 194, 244, 247, 279], "highest_polar_longitudinal_frequency_cm-1": 296}, "structure": {"cell": {"a": 13.459, "b": 3.613, "c": 6.381, "beta": 117.82}, "sites": [["Cr", "4i", 0.2546, 0, 0.271], ["V", "2a", 0, 0, 0], ["Se", "4i", 0.1268, 0, 0.4579], ["Se", "4i", 0.367, 0, 0.0338]], "relaxed_in": "r²SCAN", "starting_structure": "a calculated one from the Open Quantum Materials Database"}, "ground_state": {"method": "r²SCAN", "program": "dft", "energy_above_hull_meV_per_atom": 0, "magnetic_order": "antiferromagnetic"}, "notes_on_the_results": {"notes": ["Of the 2.40 that the ions add to the mean permittivity, 0.66 comes from the vibration at 259 cm⁻¹ (kinetic energy 60% Cr and 33% Se), 0.40 from that at 267 cm⁻¹ (53% Cr, 29% Se and 18% V) and 0.38 from that at 207 cm⁻¹ (49% V, 40% Cr and 10% Se). The lowest vibration that adds 0.1 or more is at 135 cm⁻¹ (72% Se and 19% V), and adds 0.34. The polar vibrations' mean frequency, weighted by what each adds and taken over inverse squares, is 205 cm⁻¹.", "The lowest optical vibration's kinetic energy is 84% Se and 16% Cr, and the highest one's 59% Cr, 30% Se and 12% V.", "Where the gap without exact exchange is narrow or closed, as it is here, HSE06's electronic permittivity can be far off.", "Whether it has a gap depends on its magnetic state, since it is a metal in at least one other that was tried.", "The structure's symmetry forbids piezoelectricity.", "For comparison, the crystal was relaxed again and calculated wholly in PBEsol, with a U of 2.8 eV on Cr and 2.4 eV on V. Its volume there is 0.6% smaller. Its gap on the k-mesh is then 0.45 eV. That gives a mean electronic permittivity of 14.84 and a static one of 16.8, with the lowest vibration at 106 cm⁻¹. That relaxation, and any run in PBEsol with phonons or Berry phases, count in this record's times, but not in its values.", "The remaining notes are on the crystal's structure and ground state.", "In its magnetic order, a distortion strains the crystal by up to 0.3% and shifts atoms by up to 0.03 Å, which is averaged out in the structure that is given.", "Without a U, the gap in r²SCAN of a compound with moments on an open d shell can be several times too narrow."]}, "run_times": {"this_property": ["r²SCAN finite-difference Γ-point phonons with their ground state (14 atoms, 180 k-points, spin-polarised): 19 min on 16 vCPUs (Intel Xeon).", "r²SCAN single point with Berry-phase polarisation, 22 runs (14 atoms, 180 k-points, spin-polarised): 23 to 98 s each on 16 vCPUs, summing to 23 min.", "HSE06 single point (14 atoms, 36 k-points, spin-polarised): 46 s on 16 vCPUs (AMD EPYC).", "HSE06 DFPT permittivity and Born charges with their ground state (14 atoms, 36 k-points, further k-points of its own for the field's response, spin-polarised): 18 min on 32 vCPUs (AMD EPYC).", "PBEsol+U single point, 8 runs (14 atoms, spin-polarised): from 9 s (3×3×3 k-mesh, light settings) to 29 s (48 k-points) on 4 vCPUs (AMD EPYC), summing to 2.9 min.", "PBEsol+U single point, 2 runs (14 atoms, spin-polarised): 20 s (192 k-points) and 21 s (180 k-points) on 16 vCPUs (AMD EPYC).", "PBEsol+U search for the lowest filling of the orbitals, 2 runs (14 atoms, 12 k-points, spin-polarised, light settings): 5 to 9 s each on 4 vCPUs (AMD EPYC).", "PBEsol+U relaxation (14 atoms, 72 k-points, spin-polarised, 5 steps): 25 s on 16 vCPUs (AMD EPYC).", "PBEsol+U single point with band energies, 3 runs (14 atoms, 180 k-points, spin-polarised): from 19 s (bands at 15 k-points) to 42 s (bands at 258 k-points) on 16 vCPUs (AMD EPYC), summing to 82 s.", "PBEsol+U DFPT Γ-point phonons, permittivity and Born charges with their ground state (14 atoms, 180 k-points, further k-points of its own for the field's response, spin-polarised): 8.2 min on 16 vCPUs (AMD EPYC).", "Together these used 24 vCPU-hours."]}}